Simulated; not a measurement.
{"fragment": "SiH3CH3", "formula": "SiCH6", "covered_by": "(Cp)*, 7 in the cell, or 3.9 a nm²", "abbreviations": {"Cp": "cyclopentadienyl, C5H5"}, "face": "C54-TiSi₂(111)", "about": "Part of a network of reactions for the thermal atomic layer deposition of TiSi2 on itself. The slab was cut from the crystal at rev-vdW-DF2's lattice (a = 4.805, b = 8.267, c = 8.541 Å), and is 6.9 Å thick, with its lowest 42% of atoms held and Si outermost. In rev-vdW-DF2 it had the lowest surface energy of 26 endings of 9 low-index faces that aren't polar, each in its smallest cell, at chemical potentials midway between those of the film's equilibria with its two neighbouring solids. In rev-vdW-DF2's tests of this slab with Cl, CO and an adatom, a finer k-mesh than the energies' moved an energy of adsorption by up to 0.01 eV (1.1%), a wider cell (where the site was the same) by 0.006 eV (0.5%), and more held layers by 0.04 eV (3.5%), where the percentages are of those energies' mean size. The film is taken to be this form of the crystal, though it may grow in another, or be amorphous.", "method": "Plane-wave PAW DFT in our DFT code. rev-vdW-DF2 made the structures and vibrations, from starts that learned potentials proposed, and r²SCAN+rVV10, optB88-vdW and RPBE are single points on those structures. optB88-vdW is close kin to rev-vdW-DF2, so their agreement shows little. RPBE has no dispersion, so it binds large fragments too weakly, to the slab and to each other. A star marks what is adsorbed. Energies are electronic, with no zero-point energy unless they say so. PET-MAD ran with D3 dispersion. The slab is Ti32Si64, with its lowest 40 atoms held, in a cell of 1.82 nm² by 27.5 Å, with a dipole correction. Its k-mesh is 2×2 shifted for structures and 2×2 shifted for energies, which are extrapolated from a Gaussian smearing of 0.2 eV. Each energy had a search for lower electronic states. rev-vdW-DF2's also tested for a magnet, and the other methods have spin only where it found one. In a bond or a structure the slab's atoms are marked (s) and the layer's (l), and z is from the slab's highest atom under the layer alone. Atoms count as bonded within 1.22 times the sum of their covalent radii plus 0.1 Å, and hollows of different stacking aren't told apart. Wavenumbers are with the slab held still, so by the reduced mass the stretch of a bond to one of its atoms is too low, by up to about half where that atom is much the lighter. The layer is held still too, so the stretch of a heavy atom's bond to one of its light atoms can be several times too low. The layer's copies are spectators, and whatever the equation names is added to them. Every structure has that same count, which stay whole on the slab but are arranged anew, and its energy is taken against the layer alone, as its own search arranged it, which needn't be the lowest way. What is added can squeeze the spectators into the rest of a small cell, which can cost more than on a wide face at this coverage. Only a metal atom that is added, bare or in a complex, may bond to spectators, and not if one of its ligands is their like. Any other bond to one counts as another species, and so as another step. Whether such a layer would form, or last at a process's temperature, isn't tested here.", "the_layer_alone_in_rev-vdW-DF2": {"copies_by_their_bonds": {"C to 1 Si": 6, "C to 1 Si and 1 Ti; H to 1 Ti": 1}}, "known_errors": ["Against 9 binding energies of H, O and small molecules on Ru, Rh and Ir, derived from measurements, the mean absolute error was 0.33 eV (29% of the mean size) in rev-vdW-DF2, 0.49 (43%) in r²SCAN+rVV10, 0.33 (29%) in optB88-vdW and 0.29 (25%) in RPBE. In rev-vdW-DF2, all of them were too strong. RPBE's error is mostly that of NH₃ and two alkanes, which it binds too weakly or not at all. In rev-vdW-DF2, 7 differences between them of over 0.2 eV (0.61 on average) were 25% off, and 100% had the right sign. So rev-vdW-DF2 missed our pass mark (0.2 eV and 25%, with differences under 50% off and 85% right in sign). Trends between faces are barely tested. No measured case had a halogen, a precursor or a large ligand, or was on Mo or a compound.", "That check is of clean faces. Among spectators only two values were checked, water's binding among O on Ru and CO's barrier to burning among O on Rh (with 0.44 of a layer, against the measured 0.5), and the mean absolute error was 0.18 eV (20% of the mean size) in rev-vdW-DF2, 0.33 (37%) in r²SCAN+rVV10, 0.18 (21%) in optB88-vdW and 0.27 (30%) in RPBE. These are too few for a pass.", "A lower arrangement may exist. A fragment that is no step's reactant has seldom had such a start.", "Of 161 random states and tops on covered faces, a search twice as long from another seed found one lower by over 0.1 eV for 29 (18%), by 1.12 eV at most, and only a higher one for 25. It found one for 1 of the 2 that had none.", "In 14 random cases with no spin in the narrower cells, VASP's r²SCAN+rVV10 gave the saddles' heights over their two ends within 0.008 eV of this program's on average (1.0% of their mean size), and 0.04 eV at worst."], "search": "The learned potential PET-MAD relaxed 56 starts, and then 48 changes to the lowest. The starts brought the free molecule down onto the layer or into a hole in it, or took its poses from the clean face, so a lower form may lie behind a barrier. Some were set aside, as a spectator rose out of contact with the slab (6 starts); one of the slab's atoms left its site (5 starts); it bonded to a spectator (1 start). Another learned potential relaxed the lowest again. DFT relaxed 4 of the proposed structures.", "reaction": "SiH3CH3(g) → SiH3CH3*", "its_energy_eV": {"covered": {"rev-vdW-DF2": -0.32, "r²SCAN+rVV10": -0.32, "optB88-vdW": -0.43, "RPBE": 0.16, "range": "0.59 eV, 192% of their mean size (0.11 eV without RPBE)", "signs": "differ, but only by RPBE's"}, "clean": {"rev-vdW-DF2": -0.43, "r²SCAN+rVV10": -0.45, "optB88-vdW": -0.43, "RPBE": 0.19}}, "rise_from_the_clean_face_eV": {"rev-vdW-DF2": 0.1, "r²SCAN+rVV10": 0.14, "optB88-vdW": -0.01, "RPBE": -0.03, "range": "0.17 eV, of values near zero (0.15 eV without RPBE)", "signs": "too near zero to tell"}, "in_rev-vdW-DF2": {"bonded": "it lies clear of the slab", "bonded_on_the_clean_face": "Si to 1 Ti; H to 1 Ti", "bonds_to_the_slab_Å": "none, and the nearest contact is 3.71 Å", "own_bonds_Å": {"C1–H2": 1.1, "C1–H3": 1.1, "C1–H4": 1.1, "C1–Si5": 1.87, "Si5–H6": 1.5, "Si5–H7": 1.49, "Si5–H8": 1.5}, "bader_charge_e": 0.0, "bader_charges_e": {"C1": -0.72, "H2": 0.01, "H3": 0.02, "H4": 0.03, "Si5": 2.67, "H6": -0.66, "H7": -0.66, "H8": -0.67}, "work_function_eV": {"the_layer_alone": 4.3, "with_it": 4.25}, "wavenumbers_cm-1": "24 54 57 64 100 122 223 514 529 689 860 863 914 929 934 1244 1409 1414 2141 2149 2164 2948 3025 3030", "to_the_nearest_spectators_Å": ["H8–H(l) 2.32", "H6–H(l) 2.41", "H7–H(l) 2.48"], "structure_Å": "C1 0.00 0.00 5.84; H2 -0.18 -0.17 6.91; H3 1.09 0.08 5.68; H4 -0.46 0.96 5.56; Si5 -0.71 -1.40 4.82; H6 -2.19 -1.50 5.00; H7 -0.43 -1.22 3.37; H8 -0.12 -2.71 5.24; H(l) 0.26 -4.70 4.11; H(l) -3.80 -0.47 3.52; H(l) 1.53 -0.55 2.01"}, "notes": ["Some of the clean face's values are from a cell of another width.", "SiH3CH3* is bound differently on the clean face (Si to 1 Ti; H to 1 Ti), so the two faces' values are of unlike states."], "run_times": ["a search for a fragment's layers with the learned potential PET-MAD (216 atoms): 9,488 s on 16 vCPUs (AMD EPYC).", "anneals by molecular dynamics, and relaxations with a learned potential, and not DFT (166 atoms): 108 s on one shared H100.", "relaxations with a learned potential, and not DFT, 2 runs (166 to 174 atoms): 2 to 3 s each on one shared H100.", "rev-vdW-DF2 relaxation of a slab in our DFT code, 8 runs (166 to 174 atoms): 396 to 705 s each on 16 vCPUs (AMD EPYC, Intel Xeon).", "rev-vdW-DF2 single point on a slab in our DFT code, with a search for lower electronic states, 4 runs (166 to 174 atoms): 188 to 326 s each on 16 vCPUs (AMD EPYC, Intel Xeon).", "a search for a fragment's poses with the learned potential PET-MAD (104 atoms): 264 s on 16 vCPUs (AMD EPYC).", "a search for a fragment's poses among spectators with the learned potential PET-MAD (174 atoms): 1,653 s on 16 vCPUs (AMD EPYC).", "r²SCAN+rVV10 single point on a slab in our DFT code, with a search for lower electronic states, 2 runs (166 to 174 atoms): 161 to 461 s each on 16 vCPUs (AMD EPYC, Intel Xeon).", "optB88-vdW single point on a slab in our DFT code, with a search for lower electronic states, 2 runs (166 to 174 atoms): 63 to 105 s each on 16 vCPUs (Intel Xeon).", "RPBE single point on a slab in our DFT code, with a search for lower electronic states, 2 runs (166 to 174 atoms): 34 to 63 s each on 16 vCPUs (AMD EPYC, Intel Xeon).", "rev-vdW-DF2 force constants of an adsorbate by finite differences in our DFT code, 2 runs (174 atoms): 613 to 1,472 s each on 16 vCPUs (AMD EPYC, Intel Xeon)."]}